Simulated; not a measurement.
{"formula": "CuZn2GaSe4", "space_group": "I-42m", "property": "point defect", "of": {"defect": "Se vacancy"}, "method": {"name": "HSE06 supercell at one k-point, with the atoms held where r²SCAN left them after a search in PBEsol, and corrected for its size", "program": "VASP 6.6.1, with our DFT code for the band gap and the permittivities, and pydefect 0.10.1 for the correction", "known_error": "Seven anion vacancies' levels were 0.5 eV from measured ones on average."}, "notes": ["Charges from +2 to −4 were calculated, in a supercell of 48 atoms whose images lie 10.5 Å apart. There, at one mean-value k-point, away from Γ, VASP relaxed 20 defect structures with PBEsol, and then, with r²SCAN, the best at each charge that the defect held. A relaxation stops, often at its first step in the second functional, once it is predicted to gain under 4 meV more in the first or 8 meV in the second, and that gain is counted. One that runs out of steps may have up to 50 meV left. The size correction (after Kumagai and Oba) uses a static permittivity of 10.3 to 10.5 by axis.", "The remaining notes are on the crystal's structure and ground state.", "r²SCAN puts Cu's and Ag's filled d levels too high, so such a compound's gap is typically 0.6 to 1.1 eV too narrow, and can close."], "values": {"host_band_gap_eV": 1.8, "stable_charges": [2, 0], "transition_levels": [{"charges": "+2/0", "above_valence_band_eV": 0.64, "below_conduction_band_eV": 1.16}]}, "structure": {"cell": {"a": 5.641, "c": 11.197}, "sites": [["Cu", "2a", 0, 0, 0], ["Zn", "4d", 0, 0.5, 0.25], ["Ga", "2b", 0, 0, 0.5], ["Se", "8i", 0.2492, 0.2492, 0.1226]], "relaxed_in": "r²SCAN", "starting_structure": "a calculated one from the Materials Project"}, "ground_state": {"method": "r²SCAN", "program": "our DFT code", "energy_above_hull_meV_per_atom": 4, "magnetic_order": "none"}, "notes_on_the_results": {"notes": ["VASP then ran HSE06 on five of the defect's structures and on the perfect cell, with the atoms held. Those are the states that were stable in r²SCAN or might become so, and the hybrid hasn't tested any other charge. The valence-band top is the perfect cell's highest level, moved by r²SCAN's step from its k-point to the true top, and the gap of 1.8 eV is HSE06's by our DFT code.", "As the Fermi level rises through the gap, the defect's charge goes from +2 to 0. (+2/0) lies 0.64 eV above the valence-band top and 1.16 eV below the conduction-band bottom. It takes more than one electron at once (negative U), and there the charge +1 lies 0.21 eV higher. No negative state was found to be stable in the gap (though the crossing (0/−1) lies only 0.13 eV inside the conduction band).", "Counting from the valence-band top, the study from r²SCAN's energies, in the same gap, has (+2/0) at 0.56 eV; (0/−1) at 1.64 eV; (−1/−2) at 1.78 eV.", "At a charge of +2, its nearest Cu (at first 2.42 Å away) moves about 0.55 Å outwards, its nearest Ga (at first 2.43 Å away) moves about 0.65 Å outwards, and its 2 nearest Zn (at first 2.45 Å away) move about 0.6 Å outwards. At a charge of 0, its nearest Cu (at first 2.42 Å away) moves about 0.55 Å outwards, its nearest Ga (at first 2.43 Å away) moves about 0.55 Å inwards, and its 2 nearest Zn (at first 2.45 Å away) move by up to 0.5 Å outwards and 0.5 Å inwards."]}, "run_times": {"this_property": ["Our DFT code, r²SCAN single point (8 atoms, 75 k-points): 8 s on 4 vCPUs (Intel Xeon 6975P-C).", "Our DFT code, HSE06 single point (8 atoms, 75 k-points): 33 s on 16 vCPUs (AMD EPYC).", "Our DFT code, r²SCAN single point with band energies (8 atoms, 5×5×5 k-mesh, bands at 4 k-points): 11 s on 4 vCPUs (AMD EPYC).", "Our DFT code, r²SCAN DFPT Γ-point phonons, permittivity and Born charges with their ground state (8 atoms, 147 k-points, 8×8×8 k-mesh for the density and further k-points of its own for the field's response): 67 s on 16 vCPUs (AMD EPYC).", "pydefect, finite-size charge corrections, 27 runs: 2 to 3 s each on 4 vCPUs, summing to 62 s.", "Its runs, timed or not, include those on the perfect crystal, and the semilocal search for the defect's structures."]}}